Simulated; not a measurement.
{"formula": "Cu2PdGeS4", "space_group": "I-42m", "property": "optical response and colour of a metal", "method": {"name": "r²SCAN", "program": "dft", "known_error": "In our tests on 21 metals, its reflectance near 633 nm missed the measured one by 4 percentage points in the median, but by 19 to 28 in copper, TiN and AuAl₂, and in an earlier test by 38 in VN."}, "notes": ["The spectrum is that of independent particles, without local fields or spin–orbit coupling. The free electrons' damping isn't calculated, but taken as 0.1 eV. The transitions between bands are smeared by 0.1 eV, and their lifetimes, which would smooth peaks and dips, are left out.", "A reflectance is a flat surface's at normal incidence, and the colour is that of its mirror reflection in daylight. They and ε are means over polarisations. The film is free-standing and has that mean ε, and the sunlight is AM1.5G. The sphere is far smaller than the wavelength, and a value for a range is a mean over photon energy. The dip is the lowest clear local minimum from 390 to 750 nm, and its place is only rough.", "r²SCAN puts the filled d bands of Cu too high, so any transitions from them begin too low, in a true metal by some tenths of an eV.", "The lowest plasmon is taken as the first energy at which ε₁ rises through zero with an ε₂ under 2, or under 5 if that zero is sharp. The strongest peak of energy loss can lie far higher. Over 8 eV ε₁ often grazes zero, so the plasmon can be many eV wide, and another zero could have counted. Its energy hasn't been tested against measurement."], "structure": {"cell": {"a": 5.467, "c": 9.937}, "sites": [["Cu", "4d", 0, 0.5, 0.25], ["Pd", "2a", 0, 0, 0], ["Ge", "2b", 0, 0, 0.5], ["S", "8i", 0.2388, 0.2388, 0.3725]], "relaxed_in": "r²SCAN", "starting_structure": "a calculated one from the Alexandria database"}, "values": {"unscreened_plasma_energy_of_free_electrons_eV": 2.24, "least_unscreened_plasma_energy_over_polarisations_eV": 1.85, "polarisation_of_plasmon_and_onset": "across c", "lowest_plasmon_eV": 19.01, "interband_onset_eV": null, "reflectance_percent": {"450 nm": 21, "550 nm": 21, "633 nm": 16, "650 nm": 14}, "permittivity_at_633_nm": {"ε1": 3.9, "ε2": 2.5}, "dip_in_reflectance": {"wavelength_nm": 670, "reflectance_percent": 12}, "interband_ε2": {"0.5 eV": 41, "0.75 eV": 19, "1 eV": 12, "1.25 eV": 6.0, "1.5 eV": 6.1, "2 eV": 2.8, "3 eV": 3.3, "5 eV": 8.4}, "colour_CIELAB": {"L*": 52, "a*": -5, "b*": 0, "C*": 5}, "sunlight_absorbed_by_an_opaque_piece_percent": 64, "daylight_through_a_10_nm_film_percent": 65, "width_of_hyperbolic_range_eV": 0.0, "absorption_of_a_small_sphere_in_water_um2_per_um3": {"400 to 700 nm": 13, "700 to 1350 nm": 18}, "mean_interband_ε2_from_800_to_2500_nm": 15}, "ground_state": {"method": "r²SCAN", "program": "dft", "energy_above_hull_meV_per_atom": 102, "magnetic_order": "none"}, "notes_on_the_results": {"notes": ["The free electrons' plasma energy is 2.24 eV (2.4 across c and 1.9 along c). The plasmon is given for light polarised across c, where the crystal conducts best. That polarisation's ε₁ first rises through zero at 1.71 eV, but with an ε₂ of 3.1 that is too damped to count as a plasmon. With such a loss a zero counts only if its width is under a fifth of its energy, and this one's width is 0.45 eV. The lowest zero that is sharp, or has little loss, is the plasmon at 19.01 eV.", "Up to 8 eV, the mean ε₂ of the transitions between bands has local peaks of 4.4 at 2.4 eV, 9.5 at 4.6 eV and 6.4 at 6.6 eV. For light polarised across c, the ε₂ of the transitions between bands is already over 1 at 0.3 eV, the lowest energy that is looked at, so no onset is given. A clear window, in which it stays under 1 just above the plasmon, is looked for only where the plasmon lies under 5 eV.", "Between 0.5 and 5 eV, a small sphere of it in water absorbs with its most prominent peak at 1.68 eV, where its cross-section for each volume is 29 μm² per μm³ and ε is −0.45 + 3.6i for the polarisation that absorbs most. By 5 eV that cross-section has risen further, to 45. The sphere's plasmon needs ε₁ near −3.5 and a small ε₂.", "From 0.3 eV, the lowest energy that is looked at, to 0.60 eV, ε₁ is negative for one polarisation and positive for another, and that is the widest of several such stretches. But to count as hyperbolic it has to be larger in size than ε₂ in both, and no such range is 0.05 eV wide. Within that stretch it comes nearest at 0.44 eV, where ε is −42 + 62i across c and 14 + 37i along c."]}, "run_times": {"this_property": ["r²SCAN single point with independent-particle optics (8 atoms, 432 k-points, 97 bands, k·p interpolation between the k-points): 90 s on 4 vCPUs (Intel Xeon)."]}}